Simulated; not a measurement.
{"formula": "Ac2O2(CO3)", "space_group": "Cmcm", "property": "relaxed structure and formation energy", "method": {"name": "r²SCAN", "program": "dft", "known_error": "On oxides and halides in our tests, it missed measured formation enthalpies by 0.07 eV per atom and volumes by 1% on average."}, "notes": ["A learned potential took the relaxation's first steps, and DFT finished it. No distortion of lower symmetry was looked for, except any that an order of spins or orbitals brings, so the crystal may be unstable against one.", "The values with spin–orbit coupling rest on a further run, with no atom moved. All the others leave it out.", "The hull is built from a list of measured and predicted phases of these elements, in the same method. Most of those were relaxed by a learned potential and then loosely by DFT, which in a few left the potential's cell as it was.", "A label such as O1 counts that element's sites, in the structure's order.", "The formation energy is relative to fcc Ac, graphite and O₂ molecules.", "Actinium has no stable isotope, so this crystal is radioactive.", "The gap in r²SCAN is typically 20 to 30% too narrow, by our tests."], "structure": {"cell": {"a": 4.156, "b": 7.421, "c": 16.492}, "sites": [["Ac", "8f", 0, 0.1653, 0.0965], ["C", "4c", 0, 0.4304, 0.25], ["O", "4c", 0, 0.2582, 0.25], ["O", "8f", 0, 0.1654, 0.5571], ["O", "8f", 0, 0.4862, 0.6812]], "relaxed_in": "r²SCAN", "before_relaxation": {"source": "a guess, made by putting other elements into another crystal's structure, and relaxing or resizing it with learned potentials", "space_group": "Cmcm", "cell": {"a": 4.113, "b": 7.381, "c": 16.389}, "sites": [["Ac", "8f", 0, 0.163, 0.096], ["C", "4c", 0, 0.4283, 0.25], ["O", "4c", 0, 0.2551, 0.25], ["O", "8f", 0, 0.166, 0.5566], ["O", "8f", 0, 0.4886, 0.6805]]}}, "values": {"formation_energy_eV_per_atom": -3.008, "energy_above_hull_meV_per_atom": 19, "cohesive_energy_eV_per_atom": 6.62, "band_gap_eV": 4.3, "gap_is_direct": false, "least_direct_gap_eV": 4.42, "density_g_per_cm3": 7.13, "volume_Å3_per_atom": 15.89, "magnetic_order": "none", "formation_energy_with_spin_orbit_eV_per_atom": -3.004, "band_gap_with_spin_orbit_eV": 4.22, "least_direct_gap_with_spin_orbit_eV": 4.36, "dimensions_of_bonding": 3, "is_polar": false, "nearest_neighbours_Å": {"C–O": 1.28, "Ac–O": 2.51}, "neighbours": {"Ac": "8 O at 2.51 to 2.94 Å [distorted AcO₈ cube]", "C": "3 O (1 at 1.28 and 2 at 1.29 Å)", "O1": "1 C at 1.28 Å and 2 Ac at 2.62 Å", "O2": "4 Ac (2 at 2.51, 1 at 2.53 and 1 at 2.54 Å)", "O3": "1 C at 1.29 Å and 3 Ac (2 at 2.74 and 1 at 2.94 Å)"}, "shortest_distances_of_other_pairs_Å": {"Ac–C": 3.21}, "lowest_mixture_of_other_formulas": [{"formula": "Ac2(CO3)3", "space_group": "I2_13", "share_of_atoms": 0.583, "formation_energy_eV_per_atom": -2.478, "structure_is_by_analogy": true}, {"formula": "Ac2O3", "space_group": "P-3m1", "share_of_atoms": 0.417, "formation_energy_eV_per_atom": -3.6, "structure_is_from": "the Materials Project"}], "energy_above_that_mixture_meV_per_atom": -62}, "notes_on_the_results": {"notes": ["Through its 8 O, Ac shares edges with 9 Ac and 1 C, and corners with 1 Ac and 2 C. Through its 3 O, C shares edges with 2 Ac, and corners with 4 Ac.", "The crystal lies 19 meV per atom above another structure of this formula, one built by analogy with a form of La₂CO₅, in space group C2/c. That structure has a formation energy of −3.027 eV per atom and 15.9 Å³ per atom, and is listed with 48 atoms in its primitive cell. On its own mesh of k-points, that structure's gap is 4.3 eV in r²SCAN.", "The relaxed crystal is itself among the listed phases, one built by analogy with a form of Nd₂CO₅.", "No moments survive from a start with parallel spins.", "The band gap is indirect, from a point near k = (0.33, 1, 0) to Γ. The least direct gap lies at a point near k = (0.31, 1, 0). Here k is in the reciprocal axes of the conventional cell."]}, "run_times": {"relaxation_and_ground_state": ["The learned potential PET-MAD, first guess at the structure, which DFT may not use (16 atoms): 17 s on 4 vCPUs (AMD EPYC).", "r²SCAN single point, 3 runs (16 atoms): from 14 s (24 k-points) to 59 s (40 k-points, spin-polarised) on 4 vCPUs (Intel Xeon), summing to 2.1 min.", "r²SCAN relaxation (16 atoms, 40 k-points, 8 steps): 2.7 min on 4 vCPUs (Intel Xeon).", "r²SCAN single point with band energies (16 atoms, 40 k-points, bands at 82 k-points): 21 s on 16 vCPUs (Intel Xeon).", "r²SCAN single point with band energies, 2 runs (16 atoms, 40 k-points): 24 s (bands at 20 k-points) and 40 s (bands at 28 k-points) on 4 vCPUs (Intel Xeon).", "r²SCAN+SOC single point with band energies (16 atoms, 24 k-points, bands at 11 k-points): 58 s on 16 vCPUs (Intel Xeon).", "Together these used 46 vCPU-minutes."]}}